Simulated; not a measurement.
{"formula": "CsNdO2", "space_group": "P6_3/mmc", "property": "Seebeck coefficient against doping and temperature", "of": {"carriers": "holes"}, "method": {"name": "Boltzmann equation at a constant relaxation time, on HSE06's bands without spin–orbit coupling, as our own script fitted them to its levels and r²SCAN's", "program": "Our DFT code and BoltzTraP2 26.3.1", "known_error": "In our only tests with gaps over 1 eV in r²SCAN, on three oxides and TiCoSb, whose gaps reach 2.2 eV, it fell short of all 14 measured coefficients, typically by a third. Those tests were with spin–orbit coupling. Our checks add no k-points between the lines that a note describes, so a value can occasionally be off by several times what they show, above all where many bands cross near an edge, as in a supercell."}, "notes": ["Each mass is that of one parabolic band with as many holes and the same conductivity or Seebeck coefficient.", "The values without an axis are for grains of all orientations side by side.", "While one sign of carrier conducts, the coefficient depends on how the relaxation time changes with energy, and not on its length. The second set of values has scattering in proportion to the density of states, which in doped crystals missed measurements by more, nearly always falling short, and sometimes had the wrong sign.", "Doping only moves the Fermi level in the static crystal's bands, which is crude at 10²¹ per cm³. Phonon drag and polarons are left out, and whether the crystal can be so doped or so heated isn't calculated.", "The remaining notes are on the crystal's structure and ground state.", "Nd is calculated as trivalent, with its 4f electrons held in the core, so their moment and levels are left out. Its PAW file is pslibrary's, regenerated with an added f projector that was set by agreement with VASP.", "The gap in r²SCAN is usually too narrow, but the 4f levels that are left out, above all Pr's and Tb's, can really lie inside a wide gap, and make the real one narrower still."], "caution": "Some of these results are doubtful; see the notes after them.", "structure": {"cell": {"a": 3.684, "c": 13.791}, "sites": [["Cs", "2c", "1/3", "2/3", 0.25], ["Nd", "2a", 0, 0, 0], ["O", "4f", "1/3", "2/3", 0.5855]], "relaxed_in": "r²SCAN", "starting_structure": "a measured one from the Crystallography Open Database"}, "values": {"net_doping_per_cm3": [1e+18, 1e+19, 1e+20, 1e+21], "seebeck_coefficient_microvolt_per_K": {"300 K": [718, 522, 336, 186], "600 K": [861, 663, 465, 274], "900 K": [910, 712, 514, 317]}, "seebeck_coefficient_with_scattering_by_density_of_states_microvolt_per_K": {"300 K": [555, 358, 170, 29], "600 K": [724, 526, 330, 149], "900 K": [818, 620, 422, 234]}, "seebeck_coefficient_by_axis_microvolt_per_K": {"a": {"300 K": [738, 541, 351, 185], "600 K": [867, 669, 471, 279], "900 K": [921, 723, 525, 329]}, "c": {"300 K": [697, 501, 319, 189], "600 K": [null, null, null, null], "900 K": [null, null, null, null]}}, "conductivity_over_relaxation_time_1e18_per_ohm_m_s": {"300 K": [0.012, 0.12, 1.1, 9.2], "600 K": [0.0063, 0.063, 0.62, 5.8], "900 K": [0.0047, 0.047, 0.47, 4.5]}, "conductivity_over_relaxation_time_by_axis_1e18_per_ohm_m_s": {"a": {"300 K": [0.0092, 0.092, 0.91, 8.0], "600 K": [0.0053, 0.053, 0.52, 4.9], "900 K": [0.0041, 0.041, 0.41, 4.0]}, "c": {"300 K": [0.017, 0.17, 1.6, 12], "600 K": [null, null, null, null], "900 K": [null, null, null, null]}}, "fermi_level_below_the_valence_band_top_eV": {"300 K": [-0.13, -0.07, -0.01, 0.06], "600 K": [-0.37, -0.25, -0.13, -0.01], "900 K": [-0.63, -0.45, -0.27, -0.09]}, "conductivity_mass_in_electron_masses": {"300 K": [2.4, 2.4, 2.5, 3.1], "600 K": [4.5, 4.5, 4.5, 4.8], "900 K": [6.0, 6.0, 6.0, 6.2]}, "seebeck_mass_in_electron_masses": {"300 K": [5.7, 5.8, 6.3, 8.5], "600 K": [8.6, 8.6, 8.7, 8.9], "900 K": [8.4, 8.4, 8.4, 8.4]}, "highest_power_factor_over_relaxation_time_1e10_W_per_m_K2_s": {"300 K": 32, "600 K": 44, "900 K": 46}, "doping_at_that_power_factor_per_cm3": {"300 K": 1e+21, "600 K": 1e+21, "900 K": 1e+21}, "seebeck_coefficient_at_that_power_factor_microvolt_per_K": {"300 K": 186, "600 K": 274, "900 K": 317}, "gap_of_these_bands_eV": 4.25}, "ground_state": {"method": "r²SCAN", "program": "our DFT code", "energy_above_hull_meV_per_atom": 0, "magnetic_order_without_4f_moments": "none"}, "notes_on_the_results": {"notes": ["The bands are r²SCAN's, corrected by a fit to HSE06's own levels at 58 k-points. Near the edges the fit misses a point that is left out of it by about 2 meV, on average.", "The bands have a gap of 4.25 eV, against a gap of 3.36 eV in r²SCAN. The 4f electrons of Nd are held in the core. That leaves out their moments, which would scatter the carriers, and their levels, which may lie in the gap and trap them.", "These bands leave out spin–orbit coupling, which our DFT code can't give with the PAW files that we made to hold 4f in the core. It would change the coefficient wherever it splits or moves a band's edge. In VASP's r²SCAN, the bands have a gap of 3.34 eV with it, and a gap of 3.38 eV without.", "The sums count the calculated bands' states within 1.2 eV of the band edges, with BoltzTraP2's limit on the Fermi function's argument (fd._FD_XMAX) set to 60. For the second set, our script finds the mean squared velocity at each energy in bins of 0.005 meV, on up to eight randomly shifted k-meshes.", "BoltzTraP2 interpolated the bands from 182 k-points that symmetry leaves distinct, and misses further points near the edges by about 4 meV. The crystal's lattice planes lie up to 13.8 Å apart, so each k-point near a band edge was put on a line of 12 across the zone, at right angles to those planes. As a check, the sums were repeated with lines of half as many, and with a Fourier series that is smoother from one line to the next, each time with other random shifts. That changes the given tables of Seebeck coefficients and conductivities by 5% or less, with a coefficient's size taken as at least 86 μV/K and at most 500. Any that it changes by over 5%, or doesn't give, is null, as is an axis's coefficient wherever its conductivity is. So is any mass or power factor that rests on one, or itself changes by over 10%, or whose best doping isn't settled.", "The highest power factor is sought among the dopings of 10¹⁷ to 10²¹ per cm³ that give the coefficient the carriers' own sign, and leave the Fermi level within 0.5 eV of the gap. At 300, 600 and 900 K it is still rising at one of those limits.", "The remaining notes are on the crystal's structure and ground state.", "Only estimates put some other structures of this formula higher, so one may still be lower. They rest partly on a stored DFT result in VASP's r²SCAN, shifted by a fit to the scale of our DFT code's r²SCAN, and partly on a structure that a learned potential relaxed, and DFT didn't."]}, "run_times": {"this_property": ["Our DFT code, r²SCAN single point with band energies, 5 runs (8 atoms, 72 k-points): from 8 s (bands at 10 k-points) to 15 s (bands at 73 k-points) on 4 vCPUs (AMD EPYC), summing to 50 s.", "Gaussian-process model of a hybrid's correction to the bands, 3 runs: 1 to 2 s each on 4 vCPUs (AMD EPYC), summing to 4 s.", "Our DFT code, HSE06 single point with band energies, 2 runs (8 atoms, 50 k-points, light settings): 3.0 min (bands at 20 k-points) and 3.2 min (bands at 28 k-points) on 16 vCPUs (AMD EPYC).", "Our DFT code, r²SCAN single point with band energies (8 atoms, 72 k-points, bands at 98 k-points): 18 s on 16 vCPUs (Intel Xeon).", "BoltzTraP2, band interpolation and Boltzmann transport, 3 runs (8 atoms, 11 bands): from 29 s (131 irreducible k-points) to 31 s (182 irreducible k-points) on 4 vCPUs (Intel Xeon), summing to 90 s.", "Together these used 1.9 vCPU-hours."]}}